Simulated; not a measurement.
{"material": "amorphous W₅₆N₃₄B₁₀", "nominal_atomic_percent": {"B": 10.0, "N": 34.0, "W": 56.0}, "how_its_cells_were_made": "The learned potential PET-MAD-S 1.6 cooled 6 melts of about 100 atoms (starting temperature 4400 to 4500 K) at 120 K/ps, with its pressure corrected to DFT's, to 45% of their starting temperature, and then to 300 K in a few ps. VASP, in r²SCAN at one k-point, without spin, then relaxed each glass's atoms and volume at 0 K. Springs keep nitrogen atoms from pairing while a cell is hot, so a real melt might lose that nitrogen as gas. So fast a quench leaves more disorder than a real glass has, and the composition may really crystallise or unmix.", "cell": "Number 3 of 6. One cell's values scatter about the glass's.", "atoms_in_the_cell": {"B": 10, "N": 34, "W": 56}, "structure": {"method": "A learned potential's quench, relaxed in r²SCAN by VASP.", "cubic_cell_side_angstrom": 10.76, "positions_angstrom": {"B": [[10.7, 0.94, 5.5], [6.58, 2.0, 9.1], [0.1, 2.03, 2.49], [10.52, 8.48, 5.38], [10.02, 5.32, 9.11], [1.24, 1.96, 8.59], [10.65, 0.92, 3.78], [0.16, 4.5, 7.71], [10.52, 8.32, 1.61], [1.22, 8.69, 2.55]], "N": [[3.84, 2.73, 3.54], [6.41, 7.36, 5.2], [2.73, 5.06, 2.14], [5.91, 5.82, 8.47], [1.5, 6.1, 4.69], [5.57, 4.28, 1.89], [4.37, 7.27, 6.8], [4.66, 6.96, 2.89], [3.95, 2.56, 8.62], [7.71, 7.05, 1.31], [2.87, 8.98, 5.65], [3.58, 0.03, 0.67], [8.39, 9.38, 7.47], [7.72, 8.74, 3.51], [5.35, 1.77, 1.4], [4.02, 10.58, 8.96], [4.9, 10.33, 3.23], [6.98, 9.21, 0.26], [8.78, 6.46, 6.52], [3.91, 1.58, 5.95], [0.29, 9.47, 8.83], [10.51, 5.41, 2.2], [7.59, 0.1, 5.43], [5.16, 8.31, 9.03], [8.29, 4.05, 0.69], [4.52, 5.19, 4.81], [6.92, 2.92, 5.06], [4.09, 6.91, 0.15], [10.42, 4.21, 6.32], [8.09, 2.27, 2.8], [7.98, 5.6, 3.72], [9.1, 0.16, 0.76], [2.68, 3.92, 6.03], [8.06, 7.39, 9.31]], "W": [[5.99, 5.48, 3.42], [9.13, 4.06, 2.96], [5.68, 5.85, 6.4], [5.38, 3.91, 8.93], [4.5, 1.4, 10.25], [1.28, 9.96, 4.57], [8.61, 7.3, 4.74], [0.07, 6.39, 6.18], [5.8, 7.56, 1.16], [3.79, 8.99, 10.41], [8.55, 4.59, 5.5], [1.04, 3.82, 1.7], [0.47, 3.58, 9.84], [7.05, 3.09, 7.07], [7.44, 0.45, 10.42], [5.02, 1.05, 7.57], [8.54, 3.26, 9.36], [0.01, 10.57, 1.85], [4.2, 9.22, 7.39], [8.5, 5.92, 10.74], [1.5, 8.52, 6.99], [5.53, 10.31, 1.31], [3.0, 9.94, 2.34], [6.46, 3.17, 0.38], [4.1, 6.57, 8.77], [10.09, 2.3, 7.23], [1.37, 6.08, 8.57], [2.04, 10.68, 8.67], [9.25, 9.95, 4.35], [2.92, 7.31, 1.86], [1.09, 8.94, 10.67], [9.34, 2.23, 0.94], [6.97, 9.03, 8.89], [4.87, 3.23, 5.42], [0.2, 3.09, 4.61], [3.95, 10.53, 4.96], [7.89, 0.67, 7.79], [10.28, 0.72, 9.65], [7.84, 5.67, 8.11], [8.56, 1.7, 4.8], [2.56, 4.27, 4.0], [1.96, 1.27, 6.52], [6.73, 9.28, 6.12], [2.1, 1.62, 3.32], [0.25, 6.93, 3.36], [5.68, 8.53, 3.6], [2.56, 3.79, 7.94], [10.01, 7.63, 8.92], [2.7, 5.28, 0.04], [0.24, 6.41, 0.48], [6.14, 2.78, 3.18], [8.41, 8.92, 1.73], [1.74, 1.36, 0.5], [10.21, 10.22, 7.06], [3.77, 3.22, 1.53], [2.89, 6.11, 6.17]]}}, "density": {"method": "The volume that VASP's r²SCAN gave after the learned potential's quench.", "known_error": "Against 31 measured amorphous metals it was 3% high on average, and its root-mean-square error in a change was 9%.", "g_per_cm3": 14.5}, "resistivity": {"method": "Calculated by the Kubo–Greenwood formula, in r²SCAN without spin, by our plane-wave PAW DFT code, at 500 eV on a shifted 3×3×3 mesh. The formula's delta function is broadened to a half-width of 0.1 eV at 1/e of its height. The conductivity is averaged over the axes. The structure is VASP's relaxed one, with no thermal motion, so the temperature enters only by the Fermi function. Spin–orbit coupling, localisation beyond the cell, and a real sample's impurities, voids and surfaces are left out.", "known_error": "It narrowly missed our bar on 93 measured amorphous metals with under 40% of Mn, Fe and Co. It was about 10% low on average, and the root-mean-square error of the logarithm was 26% (32% among films), against 53% for one constant. By a split made afterwards, the 71 that are based on transition metals give 21% against 28%, with 83% of clearly different pairs in the right order, where our bar is 85%. All ten that measure over 300 µΩ cm came out at 0.4 to 0.7 of that. Only one of the 93 held nitrogen, and none was a boride or phosphide of an early transition metal.", "cautions": ["Some of these results are doubtful; see the notes after them."], "at_300_k_microohm_cm": 234.0, "at_other_broadenings_microohm_cm": {"0.05 eV": 283.0, "0.2 eV": 213.0, "0.4 eV": 205.0}, "notes_on_the_results": {"cautions": ["In this cell, the program found no broadening at which the conductivity is level at 300 K.", "Halving or doubling the broadening changes it by over a fifth, so it isn't converged.", "The ten checked alloys that were calculated at over 200 µΩ cm came out at 0.5 to 1.4 of their measured values, and mostly too low."]}}, "density_of_states": {"method": "Our sums over the same levels, in r²SCAN without spin, by our plane-wave PAW DFT code, each broadened by exp(−x²/s²) with s = 0.15 eV, and counting both spins.", "known_error": "It wasn't checked against measurements. A measured Sommerfeld coefficient is larger than the bare one, by the electrons' coupling to vibrations and spins.", "at_the_fermi_level_per_ev_and_atom": 0.39}, "run_times": ["r²SCAN ground state and Kubo–Greenwood sums in our DFT code (100 atoms): 150 s on 16 vCPUs (AMD EPYC)."]}